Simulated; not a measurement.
{"formula": "Rb2GdTmO4", "space_group": "P-3m1", "property": "band gap", "method": {"name": "HSE06, without phonons or spin–orbit coupling", "program": "our DFT code", "known_error": "In our tests on crystals other than halides to which it gave 4 to 6 eV, HSE06 missed 14 measured band gaps by 0.4 eV on average, nearly always too narrow, and 28 edges of absorption by as much, either way."}, "notes": ["Whether the gap is direct is judged in the zone of the magnetic cell, which is twice as large as the crystal's primitive cell and folds its bands.", "Real 4f levels can lie within the gap, and absorb light below it.", "HSE06 with spin–orbit coupling isn't set up here for magnets.", "The remaining notes are on the crystal's structure and ground state.", "Tm is calculated as trivalent, with its 4f electrons held in the core, so their moment and levels are left out. Its PAW file is pslibrary's, regenerated with an added f projector that was set by agreement with VASP.", "Tm's empty 4f level may really lie below the conduction band, and narrow the gap.", "r²SCAN can choose the wrong magnetic order, or give one to a crystal that really has none."], "values": {"band_gap_eV": 5.2, "gap_type": "indirect, but nearly direct", "least_direct_gap_eV": 5.22, "band_gap_with_spin_orbit_eV": null}, "structure": {"cell": {"a": 3.474, "c": 13.003}, "sites": [["Rb", "2d", "1/3", "2/3", 0.2529], ["Gd", "1a", 0, 0, 0], ["Tm", "1b", 0, 0, 0.5], ["O", "2d", "1/3", "2/3", 0.5848], ["O", "2d", "1/3", "2/3", 0.9086]], "relaxed_in": "r²SCAN", "starting_structure": "a calculated one from the Open Quantum Materials Database"}, "ground_state": {"method": "r²SCAN", "program": "our DFT code", "energy_above_hull_meV_per_atom": 7, "band_gap_eV": 4.05, "magnetic_order_without_the_4f_moments_of_Tm": "antiferromagnetic"}, "run_times": {"this_property": ["Our DFT code, HSE06 single point with band energies (16 atoms, 30 k-points, bands at 6 k-points, spin-polarised): 11 min on 16 vCPUs (Intel Xeon)."]}}